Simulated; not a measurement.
{"formula": "Pb2NbO2(SeO3)2Cl", "space_group": "P2_1", "property": "point defect", "of": {"defect": "N on O's site", "site": ["O", "2a", 0.4383, 0.2198, 0.3672]}, "method": {"name": "DD-RSH-CAM supercell at one k-point, with the atoms held where r²SCAN left them after a search in PBEsol, and corrected for its size", "program": "VASP 6.6.1, with our DFT code for the band gap and the permittivities, and pydefect 0.10.1 for the correction", "known_error": "Four deep acceptors' levels were 0.4 to 1.2 eV deeper than measured."}, "notes": ["The remaining notes are on the crystal's structure and ground state.", "The gap in r²SCAN is typically 20 to 30% too narrow, by our tests."], "caution": "Some of these results are doubtful; see the notes after them.", "values": {"host_band_gap_eV": 4.65, "stable_charges": [3, 2, -1], "further_charges_may_be_stable": true, "transition_levels": [{"charges": "+3/+2", "above_valence_band_eV": 1.74, "below_conduction_band_eV": 2.91}, {"charges": "+2/-1", "above_valence_band_eV": 1.99, "below_conduction_band_eV": 2.67}]}, "structure": {"cell": {"a": 8.656, "b": 5.429, "c": 10.803, "beta": 112.31}, "sites": [["Pb", "2a", 0.1837, 0, 0.202], ["Pb", "2a", 0.3122, 0.4523, 0.5213], ["Nb", "2a", 0.342, 0.4465, 0.9302], ["Se", "2a", 0.1142, 0.9479, 0.7932], ["Se", "2a", 0.483, 0.4443, 0.2715], ["Cl", "2a", 0.1421, 0.9306, 0.4523], ["O", "2a", 0.0918, 0.3998, 0.2654], ["O", "2a", 0.1262, 0.2184, 0.8807], ["O", "2a", 0.1759, 0.7344, 0.923], ["O", "2a", 0.3185, 0.3815, 0.1267], ["O", "2a", 0.3289, 0.505, 0.7648], ["O", "2a", 0.421, 0.6967, 0.3339], ["O", "2a", 0.4383, 0.2198, 0.3672], ["O", "2a", 0.4695, 0.1415, 0.9637]], "relaxed_in": "r²SCAN", "starting_structure": "a measured one from the Crystallography Open Database"}, "ground_state": {"method": "r²SCAN", "program": "our DFT code", "energy_above_hull_meV_per_atom": 0, "magnetic_order": "none"}, "notes_on_the_results": {"notes": ["Charges from +3 to −1 were calculated, in a supercell of 56 atoms whose images lie 10.2 Å apart. There, at one mean-value k-point, away from Γ, VASP relaxed 17 defect structures with PBEsol, and then, with r²SCAN, the best at each charge that the defect held. A relaxation stops, often at its first step in the second functional, once it is predicted to gain under 4 meV more in the first or 8 meV in the second, and that gain is counted. One that runs out of steps may have up to 50 meV left. The size correction (after Kumagai and Oba) uses a static permittivity of 13 to 29 by axis. Of three sites it is on the one that is lowest at a charge of −1, by 0.26 and 0.56 eV in PBEsol. Its other charges were started only there, and on another site its levels may differ. Of the eight sites that O has, only three were calculated.", "VASP then ran DD-RSH-CAM on six of the defect's structures and on the perfect cell, with the atoms held. Those are the states that were stable in r²SCAN or might become so, and the hybrid hasn't tested any other charge. The valence-band top is the perfect cell's highest level, moved by r²SCAN's step from its k-point to the true top, and the gap of 4.7 eV is DD-RSH-CAM's by our DFT code. These values leave out spin–orbit coupling, which hardly changes the ground state's gap. DD-RSH-CAM's share of exact exchange falls from 100% at short range to 24% at long range, which is the inverse of the crystal's electronic permittivity, and is half way between at 0.4 Å. Where a band edge is made of d levels whose shell isn't full, DD-RSH-CAM's gap can be far too wide: by 1 to 3 eV in the monoxides from MnO to NiO (Liu et al., 2020, J. Phys.: Condens. Matter 32, 015502). In our tests it is 0.7 eV too wide in TiO₂, whose shell is empty, and in LiCoO₂, whose cobalt has no moment, it is 6.5 eV where HSE06 gives 4.2.", "As the Fermi level rises through the gap, the defect's charge goes from +3 to +2, then −1. (+3/+2) lies 1.74 eV above the valence-band top and 2.91 eV below the conduction-band bottom. (+2/−1) lies 1.99 eV above the valence-band top and 2.67 eV below the conduction-band bottom. It takes more than one electron at once (negative U), and there the charge +1 lies 0.77 eV higher and 0 lies 0.07 eV higher.", "Counting from the valence-band top, the study from r²SCAN's energies, in HSE06's gap of 3.6 eV, has (+3/0) at 1.36 eV; (0/−1) at 1.41 eV. That puts (+3/0) 2.23 eV and (0/−1) 2.19 eV below HSE06's conduction-band bottom. That study's energy at a charge of 0 isn't plain r²SCAN's, whose self-interaction tends to spread a carrier. The trapped hole's energy is taken from its orbital, as calculated in the same structure without that carrier.", "At a charge of −1, it has 1 Se at 1.74 Å and 1 Pb at 2.36 Å, where O had 1 Se at 1.73 Å and 1 Pb at 2.50 Å. At a charge of +2, with one unpaired electron and 85% of the atoms' spin on one N and one O, it has 1 O at 1.27 Å, where O had 1 Se at 1.73 Å (of which 1 Se is now 1.94 Å away), and lies 1.2 Å off the site, and one Se atom has moved 1.2 Å away from the defect's site. At a charge of +3, it has 1 O at 1.19 Å, where O had 1 Se at 1.73 Å (of which 1 Se is now 2.07 Å away), and lies 1.4 Å off the site, and one Se atom has moved 1.2 Å away from the defect's site.", "At a charge of +3, DD-RSH-CAM leaves a force of 1.9 eV/Å, net of any in the perfect cell, on an atom, so that state might gain up to some tenths of an eV by relaxing. With self-interaction taken out, the study in r²SCAN traps a hole 1.41 eV from the valence-band top, at a charge of 0. Methods can differ by half an eV or more on such a carrier, even on one structure.", "No charge more positive than +3 was calculated, though it may reach one, so a level may be missing. Only the nearest neighbours are listed, so longer bonds may be left out."]}, "run_times": {"this_property": ["Our DFT code, r²SCAN DFPT permittivity and Born charges with their ground state (28 atoms, 36 k-points, further k-points of its own for the field's response): 49 s on 16 vCPUs (AMD EPYC).", "Our DFT code, RPA@r²SCAN dielectric matrix at one q-point with its ground state (28 atoms, 2 k-points, 1,959 empty bands, 150 eV screening cutoff): 2.4 min on 16 vCPUs (Intel Xeon).", "Our DFT code, DD-RSH-CAM single point (28 atoms, 30 k-points): 9.0 min on 32 vCPUs (AMD EPYC).", "Our DFT code, DD-RSH-CAM's screened stand-in single point with band energies (28 atoms, 30 k-points, bands at 2 k-points): 7.3 min on 32 vCPUs (Intel Xeon).", "Our DFT code, r²SCAN single point (28 atoms, 24 k-points): 23 s on 4 vCPUs (AMD EPYC).", "Our DFT code, r²SCAN single point (28 atoms, 96 k-points): 22 s on 16 vCPUs (AMD EPYC).", "Our DFT code, HSE06 single point with band energies (28 atoms, 30 k-points, bands at 2 k-points): 3.6 min on 32 vCPUs (Intel Xeon).", "Our DFT code, r²SCAN single point with band energies (28 atoms, 50 k-points, bands at 4 k-points): 15 s on 16 vCPUs (AMD EPYC).", "Our DFT code, r²SCAN DFPT Γ-point phonons, permittivity and Born charges with their ground state (28 atoms, 36 k-points, further k-points of its own for the field's response): 2.9 min on 16 vCPUs (AMD EPYC).", "pydefect, finite-size charge corrections, 31 runs: 2 to 4 s each on 4 vCPUs, summing to 78 s.", "Its runs, timed or not, include those on the perfect crystal, and the semilocal search for the defect's structures."]}}